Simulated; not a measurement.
{"formula": "SrY4Mg5", "space_group": "P4/mmm", "property": "electric field gradients and quadrupole couplings", "method": {"name": "r²SCAN", "program": "dft", "known_error": "In our tests on 74 crystals, none a known magnet or with a U, 83 quadrupole couplings lay typically 10% from the measured ones, but small ones can be far off, and in four salts with nearly degenerate d orbitals Fe's Mössbauer splittings were mostly 1.6 to 3 times too large."}, "notes": ["The gradients are for atoms at rest. Vzz is the tensor's principal value of largest size. A coupling is the size of eQVzz/h, for the isotope's tabulated quadrupole moment Q (Stone, IAEA, INDC(NDS)-0833, 2021). A site's number counts its element's sites in the structure's order.", "The gradients are those of the magnetic state, whose order, uneven filling of the orbitals or slight distortion can give a site a gradient or an asymmetry that the structure's symmetry forbids. Where it makes a site's atoms differ, the largest is given. An NQR line leaves out the hyperfine field of that order, which would split it."], "caution": "Some of these results are doubtful; see the notes after them.", "values": {"sites": {"Sr": {"Vzz_1e21_V_per_m2": -4.68, "asymmetry": 0.0, "isotope": "87Sr", "quadrupole_coupling_size_MHz": 34.5, "highest_NQR_line_MHz": 5.75}, "Y1": {"Vzz_1e21_V_per_m2": 2.4, "asymmetry": 0.0}, "Y2": {"Vzz_1e21_V_per_m2": 0.46, "asymmetry": 0.0}, "Mg1": {"Vzz_1e21_V_per_m2": 0.02}, "Mg2": {"Vzz_1e21_V_per_m2": -0.15, "asymmetry": 0.0, "Vzz_axis": "along c", "isotope": "25Mg", "quadrupole_coupling_size_MHz": 0.731, "highest_NQR_line_MHz": 0.219}, "Mg3": {"Vzz_1e21_V_per_m2": 0.03}}}, "structure": {"cell": {"a": 3.864, "c": 19.654}, "sites": [["Sr", "1a", 0, 0, 0], ["Y", "2g", 0, 0, 0.2136], ["Y", "2g", 0, 0, 0.4043], ["Mg", "1d", 0.5, 0.5, 0.5], ["Mg", "2h", 0.5, 0.5, 0.1196], ["Mg", "2h", 0.5, 0.5, 0.3085]], "relaxed_in": "r²SCAN", "starting_structure": "a calculated one from the Alexandria database"}, "ground_state": {"method": "r²SCAN", "program": "dft", "energy_above_hull_meV_per_atom": 14, "magnetic_order": "ferrimagnetic", "kind_of_order_is_decided_in_this_method": false}, "notes_on_the_results": {"notes": ["At Sr, Y1 and Y2, a coarser mesh of k-points may change the gradient by up to a quarter, or by 0.04 × 10²¹ V/m² where it is small.", "At Mg1 the asymmetry comes out as 0.00, with Vzz along c, and 25Mg's coupling and highest NQR line as 0.1 and 0.03 MHz. Only Vzz is given as a value, and it shows only that the gradient is near zero, since in a metal so small a one may be mostly the k-mesh's noise.", "At Mg3 the asymmetry comes out as 0.00, with Vzz along c, and 25Mg's coupling and highest NQR line as 0.151 and 0.045 MHz. Only Vzz is given as a value, and it shows only that the gradient is near zero, since in a metal so small a one may be mostly the k-mesh's noise.", "The remaining notes are on the crystal's structure and ground state.", "The magnetic order is undecided, since a rougher run with opposed spins, which are slight within the atomic spheres, ended near or below parallel spins and wasn't followed up. DFT often gives a metal weak moments that the real one lacks, so this one's may not be real."]}, "run_times": {"this_property": ["r²SCAN single point with electric field gradients, 2 runs (10 atoms, spin-polarised): 38 s (676 k-points) and 77 s (1,350 k-points) on 16 vCPUs (AMD EPYC)."]}}